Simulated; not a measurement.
{"formula": "Fe5Ti3O12", "space_group": "P1", "property": "magnetic ground state among collinear orders", "method": {"name": "r²SCAN+U (U = 2.5 eV on Fe and 1.4 eV on Ti)", "program": "dft", "known_error": "On oxides and halides with a U in our tests, it told rightly whether a magnet has a net moment or is an antiferromagnet in 158 of 184, missed measured ordered moments by 0.3 μB on average, and gave an order to 10 of 11 that really have none. Its competing phases and elements may have used any of our builds. Put on one zero, their energies agreed within 0.13 meV per atom in nine of ten, but about one magnetic run in fifty ended in another state."}, "notes": ["The moments are spins alone, and a site's is that within a sphere whose radius is about 0.4 of its atom's shortest bond.", "A label such as Fe1 counts that element's sites, in the structure's order.", "In our tests on oxides, the gap in r²SCAN with a U missed measured ones by 0.5 eV on average, and was about as often too wide as too narrow."], "caution": "Some of these results are doubtful; see the notes after them.", "values": {"magnetic_order": "ferrimagnetic", "kind_of_order_is_decided_in_this_method": true, "net_moment_μB_per_formula_unit": 7.0, "magnetisation_T": 0.39, "site_moments_μB": {"Fe1": 3.4, "Fe2": -3.9, "Fe3": 3.92, "Fe4": 3.38, "Fe5": 3.38, "Fe6": 3.41, "Fe7": -3.86, "Fe8": 3.36, "Fe9": 3.41, "Fe10": -3.88, "Ti1": 0.04, "Ti2": 0.05, "Ti3": 0.05, "Ti4": 0.05, "Ti5": 0.06, "Ti6": -0.07, "O1": -0.05, "O2": -0.04, "O4": -0.07, "O5": -0.03, "O7": -0.07, "O8": 0.03, "O10": 0.03, "O11": -0.08, "O12": 0.11, "O13": 0.03, "O14": 0.03, "O16": -0.04, "O17": -0.04, "O18": 0.05, "O20": -0.04, "O21": 0.04, "O22": -0.05, "O23": -0.05, "O24": -0.05}, "list_of_orders": [{"order": "the ground state's order (spins opposed in all of the Fe2–Fe4 pairs at 2.88 Å, all of the Fe10–Fe3 pairs at 2.92 Å, none of the Fe5–Fe8 pairs at 3.00 Å, none of the Fe1–Fe8 pairs at 3.02 Å, none of the Fe3–Fe9 pairs at 3.06 Å, all of the Fe1–Fe7 pairs at 3.73 Å, all of the Fe2–Fe5 pairs at 3.76 Å and all of the Fe2–Fe6 pairs at 3.77 Å)", "energy_meV_per_magnetic_atom": -73}, {"order": "spins opposed in none of the Fe2–Fe4 pairs at 2.88 Å, all of the Fe10–Fe3 pairs at 2.92 Å, none of the Fe5–Fe8 pairs at 3.00 Å, none of the Fe1–Fe8 pairs at 3.02 Å, none of the Fe3–Fe9 pairs at 3.06 Å, all of the Fe1–Fe7 pairs at 3.73 Å, all of the Fe2–Fe5 pairs at 3.76 Å and all of the Fe2–Fe6 pairs at 3.77 Å", "energy_meV_per_magnetic_atom": -65}, {"order": "spins opposed in all of the Fe2–Fe4 pairs at 2.88 Å, all of the Fe10–Fe3 pairs at 2.92 Å, none of the Fe5–Fe8 pairs at 3.00 Å, all of the Fe1–Fe8 pairs at 3.02 Å, none of the Fe3–Fe9 pairs at 3.06 Å, all of the Fe1–Fe7 pairs at 3.73 Å, all of the Fe2–Fe5 pairs at 3.76 Å and all of the Fe2–Fe6 pairs at 3.77 Å", "energy_meV_per_magnetic_atom": -63}, {"order": "parallel spins", "energy_meV_per_magnetic_atom": 0}]}, "structure": {"cell": {"a": 5.504, "b": 7.496, "c": 10.205, "alpha": 90.04, "beta": 90, "gamma": 84.15}, "sites": [["Fe", "1a", 0, 0, 0], ["Fe", "1a", -0.0007, 0.5042, 0.9999], ["Fe", "1a", 0.4196, 0.7057, 0.5003], ["Fe", "1a", 0.422, 0.7059, 1.0008], ["Fe", "1a", 0.4962, 0.4953, 0.2447], ["Fe", "1a", 0.4988, 0.4964, 0.752], ["Fe", "1a", 0.4911, -0.0065, 0.7522], ["Fe", "1a", 0.9246, 0.2169, 0.2493], ["Fe", "1a", 0.9884, 0.9988, 0.5046], ["Fe", "1a", 0.9952, 0.4986, 0.4974], ["Ti", "1a", 0.4089, 0.213, 0.5007], ["Ti", "1a", 0.4217, 0.2002, 0.0028], ["Ti", "1a", 0.5077, 0.9983, 0.2539], ["Ti", "1a", 0.9155, 0.7077, 0.7524], ["Ti", "1a", 0.9186, 0.707, 0.2484], ["Ti", "1a", 0.912, 0.2103, 0.7521], ["O", "1a", 0.0538, 0.2637, 0.9138], ["O", "1a", 0.0601, 0.7474, 0.0874], ["O", "1a", 0.0532, 0.7494, 0.5845], ["O", "1a", 0.0649, 0.2535, 0.4353], ["O", "1a", 0.1846, 0.6158, 0.8441], ["O", "1a", 0.1891, 0.6132, 0.3521], ["O", "1a", 0.1991, 0.1123, 0.6631], ["O", "1a", 0.2407, 0.0987, 0.1556], ["O", "1a", 0.3573, 0.4337, 0.0696], ["O", "1a", 0.3661, 0.4472, 0.5709], ["O", "1a", 0.354, 0.963, 0.9227], ["O", "1a", 0.3767, 0.9509, 0.4229], ["O", "1a", 0.5507, 0.2432, 0.3407], ["O", "1a", 0.5663, 0.769, 0.1839], ["O", "1a", 0.556, 0.7615, 0.6686], ["O", "1a", 0.571, 0.2441, 0.8391], ["O", "1a", 0.6809, 0.1204, 0.605], ["O", "1a", 0.6969, 0.1085, 0.0958], ["O", "1a", 0.7069, 0.6015, 0.4048], ["O", "1a", 0.7141, 0.6063, 0.898], ["O", "1a", 0.863, 0.9439, 0.3158], ["O", "1a", 0.8669, 0.4595, 0.1718], ["O", "1a", 0.8603, 0.9451, 0.813], ["O", "1a", 0.8757, 0.4419, 0.6758]], "relaxed_in": "r²SCAN+U (U = 2.5 eV on Fe and 1.4 eV on Ti)", "starting_structure": "a calculated one from the Materials Project"}, "ground_state": {"method": "r²SCAN+U", "program": "dft", "energy_above_hull_meV_per_atom": 20}, "notes_on_the_results": {"notes": ["By their coarse meshes of k-points, the list's energies can be several meV off.", "Spins are opposed in all of the Fe2–Fe4 pairs at 2.90 Å and in all of the Fe10–Fe3 pairs at 2.93 Å.", "This is the lowest state found from 52 collinear starts. The list's distances and energies, per Fe, are from rougher runs with fewer k-points, on the structure relaxed from parallel spins. With the two compared states relaxed and with the full k-points, this state lies 76 meV per Fe below parallel spins. The list leaves out further states, from −63 up.", "The electrons with a U may settle in several states, and this is the lowest that a search found in this cell."]}}